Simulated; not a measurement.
{"formula": "Ba2MnMoO6", "space_group": "Fm-3m", "property": "phonon spectrum", "method": {"name": "harmonic phonons by finite displacements in r²SCAN+U", "program": "The DFT code for the forces and phonopy 4.13 for the interpolation, with our own scripts for the force constants and sums", "known_error": "In our tests of r²SCAN on magnetic insulators, mostly with a U, the highest optical frequency at Γ, without any longitudinal shift, was typically 1% from the measured one and at worst 35% (17 crystals), and the entropy, which lacks the spins' part, up to 22% too low (4)."}, "notes": ["The force constants are from frozen waves at 4 distinct wavevectors, on a superlattice that is at least 11 Å across.", "Its magnetic state has less symmetry than its space group, as has any distortion that comes with it, which can split modes, and where it makes two kinds of one named point, the softer is listed.", "The LO–TO splitting is from Born charges and ε∞ found by perturbation theory with PBEsol+U, on the crystal as relaxed in PBEsol+U, with a U of 3.9 eV on Mn and 4.38 eV on Mo, so the longitudinal modes and the highest frequency are less sure than the rest.", "The sums over the modes are given whether or not the crystal survives to each temperature, and leave out anharmonicity, thermal expansion and the spins' part.", "An instability between the calculated wavevectors could be missed, as could a weak one to a uniform strain.", "The Debye temperature is that of a Debye spectrum with the same mean frequency, and can lie far from the usual one, which rests on the sound waves.", "The dispersion's lines are in the reciprocal axes of the conventional cell, and run from Γ up to the wave that doubles the primitive cell. A point with * is interpolated, which is least sure for the lowest branches, and can make a real mode imaginary. At ζ = 0 the longitudinal modes have their shift for that direction. The moments make some equivalent directions unlike. Each line is only one of those, and its indices don't say which.", "The remaining notes are on the crystal's structure and ground state.", "In our tests on oxides of divalent Mn or Ni, the gap in r²SCAN with a U was mostly too narrow, by up to 1.8 eV.", "r²SCAN+U can choose the wrong magnetic order, or give one to a crystal that really has none."], "values": {"has_imaginary_modes": false, "highest_frequency_cm-1": 775, "optical_frequencies_at_gamma_cm-1": [89, 89, 89, 112, 112, 112, 124, 124, 125, 171, 171, 174, 208, 210, 210, 322, 322, 322, 415, 415, 415, 506, 506, 556, 556, 557, 775], "frequencies_at_zone_boundary_cm-1": {"L": [79, 79, 86, 91, 91, 104, 136, 136, 144, 160, 160, 184, 196, 197, 197, 216, 260, 260, 332, 332, 397, 397, 424, 444, 492, 492, 556, 556, 724, 762], "X": [84, 85, 86, 88, 88, 118, 128, 128, 139, 146, 184, 187, 206, 213, 213, 228, 229, 251, 360, 361, 383, 383, 423, 450, 512, 544, 544, 570, 668, 756]}, "dispersion_cm-1": {"(ζ, 0, 0)": {"ζ = 0": [0, 0, 0, 89, 89, 89, 112, 112, 112, 124, 125, 143, 171, 173, 208, 210, 210, 261, 322, 322, 413, 415, 415, 415, 506, 506, 556, 557, 688, 775], "ζ = 1/2*": [64, 64, 100, 100, 100, 104, 105, 129, 129, 149, 149, 171, 180, 183, 211, 228, 229, 231, 334, 334, 405, 405, 420, 433, 510, 525, 551, 551, 687, 770], "ζ = 1": [84, 85, 86, 88, 88, 118, 128, 128, 139, 146, 184, 187, 206, 213, 213, 228, 229, 251, 360, 361, 383, 383, 423, 450, 512, 544, 544, 570, 668, 756]}, "(ζ, ζ, 0)": {"ζ = 0": [0, 0, 0, 89, 89, 89, 112, 112, 112, 124, 125, 143, 171, 172, 208, 210, 210, 261, 322, 322, 413, 415, 415, 415, 506, 506, 556, 557, 689, 775], "ζ = 1/2*": [69, 78, 86, 96, 99, 111, 135, 138, 144, 157, 164, 175, 191, 197, 213, 215, 244, 266, 323, 344, 386, 402, 433, 434, 490, 517, 554, 557, 705, 763], "ζ = 1": [84, 85, 86, 88, 88, 118, 128, 128, 139, 146, 184, 187, 206, 213, 213, 228, 229, 251, 360, 361, 383, 383, 423, 450, 512, 544, 544, 570, 668, 756]}, "(ζ, ζ, ζ)": {"ζ = 0": [0, 0, 0, 89, 89, 89, 112, 112, 112, 124, 125, 143, 171, 174, 208, 210, 210, 261, 322, 322, 413, 415, 415, 415, 506, 506, 556, 557, 688, 775], "ζ = 1/4*": [51, 51, 94, 102, 104, 104, 115, 123, 124, 136, 136, 145, 185, 186, 200, 237, 237, 248, 322, 322, 409, 409, 418, 431, 501, 501, 555, 555, 703, 772], "ζ = 1/2": [79, 79, 86, 91, 91, 104, 136, 136, 144, 160, 160, 184, 196, 197, 197, 216, 260, 260, 332, 332, 397, 397, 424, 444, 492, 492, 556, 556, 724, 762]}}, "density_of_states": {"bin_width_cm-1": 40, "percent_of_modes": [0, 4, 17, 13, 13, 8, 5, 0, 6, 5, 7, 1, 5, 8, 0, 0, 0, 3, 1, 2]}, "mean_frequency_cm-1": 289, "mean_frequency_by_element_cm-1": {"Ba": 101, "Mn": 188, "Mo": 263, "O": 373}, "debye_temperature_of_the_mean_frequency_K": 555, "widest_gap_cm-1": 98, "branch_groups": [{"branches": 18, "range_cm-1": [0, 268], "kinetic_energy_percent": {"O": 42, "Ba": 33, "Mn": 16}}, {"branches": 6, "range_cm-1": [317, 450], "kinetic_energy_percent": {"O": 79, "Mo": 18}}, {"branches": 4, "range_cm-1": [489, 570], "kinetic_energy_percent": {"O": 95}}, {"branches": 1, "range_cm-1": [668, 724], "kinetic_energy_percent": {"O": 91}}, {"branches": 1, "range_cm-1": [755, 775], "kinetic_energy_percent": {"O": 99}}], "zero_point_energy_meV_per_atom": 53.8, "vibrational_free_energy_meV_per_atom": {"50 K": 53, "100 K": 51, "200 K": 38, "298 K": 17, "600 K": -88, "1000 K": -283}, "vibrational_entropy_J_per_K_mol_atoms": {"50 K": 2.1, "100 K": 7.4, "200 K": 17.2, "298 K": 24.8, "600 K": 40.4, "1000 K": 52.8}, "isochoric_heat_capacity_J_per_K_mol_atoms": {"50 K": 4.7, "100 K": 10.8, "200 K": 17.5, "298 K": 20.6, "600 K": 23.6, "1000 K": 24.4}, "isochoric_specific_heat_at_298_K_J_per_g_K": 0.395, "mean_on_site_force_constant_N_per_m": {"Ba": 99, "Mn": 125, "Mo": 514, "O": 164}, "rms_displacement_along_one_axis_at_298_K_Å": {"Ba": 0.082, "Mn": 0.074, "Mo": 0.058, "O": 0.095}, "rms_displacement_along_one_axis_at_0_K_Å": {"Ba": 0.037, "Mn": 0.042, "Mo": 0.031, "O": 0.062}}, "structure": {"cell": {"a": 8.202}, "sites": [["Ba", "8c", 0.25, 0.25, 0.25], ["Mn", "4a", 0, 0, 0], ["Mo", "4b", 0.5, 0.5, 0.5], ["O", "24e", 0.2653, 0, 0]], "relaxed_in": "r²SCAN+U (U = 1.7 eV on Mn and 2.7 eV on Mo)", "starting_structure": "a measured one from the Crystallography Open Database"}, "ground_state": {"method": "r²SCAN+U", "program": "dft", "energy_above_hull_meV_per_atom": 0, "magnetic_order": "antiferromagnetic"}, "notes_on_the_results": {"notes": ["The optical frequencies at Γ are without the shift of the longitudinal modes, which takes none above the highest.", "The zone's boundary is listed only where a wave doubles the cell. The softest mode there has 81% of its kinetic energy on Ba and 13% on Mo, and moves the atoms mostly across the wavevector. Ba moves furthest.", "The forces are those of its calculated antiferromagnetic order at 0 K."]}, "run_times": {"this_property": ["r²SCAN+U single point, 10 runs (spin-polarised): from 42 s (20 atoms, 108 k-points) to 8.0 min (40 atoms, 54 k-points) on 4 vCPUs, summing to 30 min.", "r²SCAN+U single point, 8 runs (spin-polarised): from 4 s (20 atoms, 108 k-points) to 5 s (40 atoms, 54 k-points) on one H100 GPU, summing to 33 s.", "r²SCAN+U single point, 17 runs (spin-polarised): from 25 s (20 atoms, 108 k-points) to 2.6 min (40 atoms, 54 k-points) on 16 vCPUs, summing to 19 min.", "PBEsol+U single point, 2 runs (20 atoms, spin-polarised): 13 s (32 k-points) and 30 s (196 k-points) on 4 vCPUs (Intel Xeon).", "PBEsol+U relaxation (20 atoms, 32 k-points, spin-polarised, 5 steps): 10 s on 16 vCPUs (AMD EPYC).", "PBEsol+U single point with band energies (20 atoms, 196 k-points, bands at 40 k-points, spin-polarised): 15 s on 16 vCPUs (AMD EPYC).", "PBEsol+U single point with band energies, 2 runs (20 atoms, 196 k-points, spin-polarised): 26 s (bands at 18 k-points) and 1.7 min (bands at 11 k-points) on 4 vCPUs (AMD EPYC).", "PBEsol+U DFPT permittivity and Born charges with their ground state (20 atoms, 64 k-points, 128-point k-mesh for the field's response in a reduced basis, spin-polarised): 3.0 min on 16 vCPUs (Intel Xeon).", "phonopy, phonon spectrum and thermal properties from given force constants (10 atoms): 5 s on 4 vCPUs (Intel Xeon).", "phonopy, phonon density of states from given force constants (10 atoms): 3 s on 4 vCPUs (AMD EPYC).", "phonopy, phonon dispersion from given force constants (10 atoms): 1 s on 4 vCPUs (Intel Xeon).", "Together these used 8.1 vCPU-hours and 33 s of an H100."]}}